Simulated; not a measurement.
{"subject": "A step of wet etching: the Si–Si bond of Si(SiH₃)₂F–SiH₃, attacked in water by OH⁻ with N(CH₃)₄⁺, with 3 further water molecules", "context": "The cluster is a free molecule that stands for one site of silicon, with no lattice to hold it. The etchant is met in concentrated TMAH. Clusters and etchants are crossed systematically, so this needn't be a workable etch, and one step's rate isn't a film's etch rate.", "cluster_smiles": "F[Si:1]([SiH3])([SiH3])[SiH3:2]", "etchant_smiles": "[OH-:3].C[N+](C)(C)C", "numbered_atoms": "1 is the centre, 2 leaves it, and 3 or an atom like it attacks. Protons on N, O, S and halogens are free to move, so the names are of the starting forms.", "total_charge": 0, "method": {"search": "A learned potential (OrbMol-v2), with a correction for the solvent that we fitted to DFT, searched at random for the complexes, intermediates and saddles, with protons passing directly or by way of the other molecules. It kept only paths on which the named etchant breaks the named bond, though a water may bind the centre too, and which leave the cluster's other bonds whole. So an attack by another of the molecules, on another bond or on a capping group may be faster. Most of that search ran on a quicker network that we taught to copy the potential, which then refined the lowest. All structures are closed shells, so no path by way of radicals, or of the solid's own electrons and holes, was searched.", "structures_and_vibrations": "B3LYP-D4 in PySCF, in a C-PCM continuum of water with SMD's radii (but at least 2 Å for metals), then converged the lowest candidates, followed each saddle downhill to both its ends by relaxations in short steps, and gave the vibrations, by differences of its forces. Its basis is def2-SVP on H to F, and def2-TZVP on heavier atoms without the main groups' f functions, with diffuse functions on N, chalcogens and halogens. Every structure, vibration and energy here is from DFT or beyond. ", "energies": "Final energies are single points by PySCF, in the def2-TZVPD basis with density fitting, in SMD's continuum of water at 25 °C, with SMD18's radii for Br and I and at least 2 Å for each metal. Elements past Kr have def2's scalar-relativistic core potentials, and there is no other relativity, no spin–orbit coupling and no counterpoise correction. The second continuum is C-PCM, with 1.2 times the van der Waals radii (1.32 Å for H, and at least 2.4 Å for metals) and no surface tensions. The values in a vacuum are on the same structures. There most ions with two or more negative charges don't bind their last electrons, which only the basis holds in. CCSD(T) is a composite estimate of its basis limit in a vacuum, with ωB97M-V's solvation energy added: Hartree–Fock in quadruple zeta, MP2's correlation extrapolated from triple and quadruple zeta (both by PySCF), and Psi4's DLPNO-CCSD(T) less its local MP2 in triple zeta, with its normal cut-offs, but for a tight one on pairs and looser ones on triples. The bases are jun-cc-pV(n+d)Z for H, B to F and Al to Cl, cc-pwCVnZ for the d block, and aug-cc-pwCVnZ less its highest diffuse shell for the heavier p block, with core potentials from Cu on. The d block's outer cores and the heavier p block's d shells are correlated, and other cores are frozen. On 14 small reactions of ours, the local approximation was 0.014 eV (0.6% of their mean size) from canonical CCSD(T) on average, and at most 0.04 eV (3%), and bound every complex a little too weakly.", "charges_and_bond_orders": "Charges, Wiberg's bond orders (both in intrinsic atomic orbitals) and frontier levels are ωB97M-V's in SMD. Atoms are numbered by their lines in that point's own structure, and angles are in degrees.", "free_energies": "A free energy adds to each method's energy the zero-point and thermal terms of a rigid rotor and harmonic oscillator, with Grimme's free-rotor entropy for soft modes, at 1 mol/L. Each state is the lowest arrangement that was found for it, with no symmetry number or entropy of conformers, so values are for one bond. Changes of conformer and of hydrogen bonds, the moves of protons away from an intermediate's centre or within the reactants' and products' complexes, and a metal's uptake of water are all taken to be fast.", "barriers_and_rates": "The barrier is the largest rise in free energy along the path, from the separate reactants, their complex, or any intermediate that is reached before that rise's top. B3LYP-D4, with estimated thermal terms, judges which minima off the path are so reached. But where such a minimum seemed deep enough to raise the barrier, and its way in lay within about 30 kJ/mol of that top, ωB97M-V at 25 °C settles it for all methods. Every method's barrier is along the path that is lowest by ωB97M-V, which needn't be its own lowest. Rates are Eyring's, with no tunnelling or recrossing. The continuum is that of pure water at 25 °C at every temperature, which is a rough stand-in for a hot or concentrated bath, and its own entropy is counted in the energy. Bringing molecules together costs a gas's entropy here, so a barrier from the separate reactants probably grows too fast with temperature, by roughly 15 kJ/mol in 100 K, and these rates give no reliable activation energy."}, "known_errors": "These calculations missed their check against measurements, in every method. On 31 measured rates of molecules in water, ωB97M-V's barriers are 13 kJ/mol (17%) off on average, which is over a hundredfold in rate. It orders 49 of 53 clearly different pairs of molecules' rates rightly, but its differences are about as far off as the measured ones are large. Against 19 etch rates of Si, Ge and their compounds, each taken as one site's barrier, it's 27 kJ/mol (30%) off, and orders only 16 of 21 clear pairs rightly, so it doesn't predict selectivities. Its 22 activation energies are 30 kJ/mol (51%) too low on average. No molecule tested an oxidation, fluoride's attack on Si, or any bond of Si or Ge but Si–O, and nothing tested HfO₂, ZrO₂, a low-k film or any III–V compound but AlN. For Si–Si and Si–H bonds, ωB97M-V's barriers are 4 kJ/mol (5%) off on average against five etch rates of silicon, in baths with no oxidant. Water's own path also runs in such a bath, so a barrier above water's doesn't mean that this etchant slows the step. In our own tests, three new searches in place of the one, with an earlier and less thorough way of following them up, moved 102 barriers by 4 kJ/mol (6%) on average, 13 of them by over 10, and by at most 26. Converging and vibrating the structures again in a triple-zeta basis on every atom moved 21 smaller cases' barriers by 1.2 kJ/mol (1.4%) on average, and by at most 4. The forces leave out the grid's response. Adding it, on a finer grid, moved 34 structures' free energies by 0.3 kJ/mol on average (0.4% of a typical barrier), and by at most 3.", "separate_reactants": {"about": "The zero of every level is the cluster alone at 1 mol/L, and the etchant together with its waters at 1 mol/L, each in the continuum. That leaves out the coming together of C₄H₁₂N⁺ and OH⁻ from a dilute bath, whose free energy is +6 kJ/mol by ωB97M-V at 1 mol/L, from three waters round each.", "cluster": {"centre": "Si2", "centre's_charge": 0.55, "centre's_neighbours": [{"atoms": "Si2–Si5", "group": "SiH₃, which leaves", "length_ang": 2.353, "bond_order": 0.97, "charge": 0.38}, {"atoms": "Si2–F1", "group": "F", "length_ang": 1.655, "bond_order": 0.59, "charge": -0.59, "hydrogen_bonds_accepted": 0, "angle_from_the_leaving_atom": 108}, {"atoms": "Si2–Si3", "group": "SiH₃", "length_ang": 2.353, "bond_order": 0.97, "charge": 0.38, "angle_from_the_leaving_atom": 111}, {"atoms": "Si2–Si4", "group": "SiH₃", "length_ang": 2.353, "bond_order": 0.97, "charge": 0.38, "angle_from_the_leaving_atom": 111}], "highest_filled_eV": -9.659, "lowest_empty_eV": 0.557}, "etchant_with_its_waters": {"molecules": "C₄H₁₂N⁺ + OH⁻ + 3 H₂O", "highest_filled_eV": -9.823}}, "mechanism": "associative: the centre takes a new group, and the bond breaks afterwards", "lowest_path_found": [{"point": "the reactants' complex", "molecules": "Si₄H₉F + C₄H₁₂N⁺ + OH⁻ + 3 H₂O", "free_energy_at_25_C_kJ_per_mol": {"ωB97M-V": 14.6, "PBE0-D3(BJ)": 19.9, "r²SCAN-D4": 19.6, "LC-ωPBE-D3(BJ)": 16.7, "ωB97M-V in C-PCM": 15.7}, "energy_without_thermal_terms_by_ωB97M-V_kJ_per_mol": -45.2, "centre": "Si2", "centre's_charge": 0.55, "centre's_neighbours": [{"atoms": "Si2–Si5", "group": "SiH₃, which leaves", "length_ang": 2.35, "bond_order": 0.97, "charge": 0.38}, {"atoms": "Si2–F1", "group": "F", "length_ang": 1.688, "bond_order": 0.52, "charge": -0.63, "hydrogen_bonds_accepted": 0, "angle_from_the_leaving_atom": 102}, {"atoms": "Si2–Si3", "group": "SiH₃", "length_ang": 2.345, "bond_order": 0.97, "charge": 0.39, "angle_from_the_leaving_atom": 115}, {"atoms": "Si2–Si4", "group": "SiH₃", "length_ang": 2.343, "bond_order": 0.97, "charge": 0.39, "angle_from_the_leaving_atom": 115}], "imaginary_modes_counted_as_real_per_cm": ["77i"]}, {"point": "saddle 1", "what": "Between the two ends of its descents, Si2–O14 forms and H41 moves from O14 to O6.", "unstable_mode_per_cm": "181i", "that_mode_mostly_changes": ["O6–H41", "O14–H41"], "free_energy_at_25_C_kJ_per_mol": {"ωB97M-V": 13.4, "PBE0-D3(BJ)": 17.8, "r²SCAN-D4": 17.4, "LC-ωPBE-D3(BJ)": 14.8, "ωB97M-V in C-PCM": 13.1}, "energy_without_thermal_terms_by_ωB97M-V_kJ_per_mol": -45.9, "note": "By ωB97M-V, with the thermal terms, it lies under a neighbouring minimum, and so is no barrier from that side.", "centre": "Si2", "centre's_charge": 0.55, "centre's_neighbours": [{"atoms": "Si2–Si5", "group": "SiH₃, which leaves", "length_ang": 2.349, "bond_order": 0.97, "charge": 0.38}, {"atoms": "Si2–F1", "group": "F", "length_ang": 1.712, "bond_order": 0.48, "charge": -0.65, "hydrogen_bonds_accepted": 0, "angle_from_the_leaving_atom": 99}, {"atoms": "Si2–Si3", "group": "SiH₃", "length_ang": 2.342, "bond_order": 0.97, "charge": 0.39, "angle_from_the_leaving_atom": 117}, {"atoms": "Si2–Si4", "group": "SiH₃", "length_ang": 2.341, "bond_order": 0.97, "charge": 0.39, "angle_from_the_leaving_atom": 117}, {"atoms": "Si2–O14", "group": "OH₂", "length_ang": 2.308, "bond_order": 0.2, "charge": -0.81, "hydrogen_bonds_accepted": 0, "angle_from_the_leaving_atom": 81}], "other_changing_bonds": [{"atoms": "O6–H41", "length_ang": 1.342, "bond_order": 0.33}, {"atoms": "O14–H41", "length_ang": 1.11, "bond_order": 0.53}], "other_imaginary_modes_counted_as_real_per_cm": ["140i", "16i"]}, {"point": "intermediate 1", "what": "an adduct", "molecules": "Si₄H₁₀OF⁻ + C₄H₁₂N⁺ + 3 H₂O", "free_energy_at_25_C_kJ_per_mol": {"ωB97M-V": -15.0, "PBE0-D3(BJ)": -4.7, "r²SCAN-D4": -3.6, "LC-ωPBE-D3(BJ)": -10.0, "ωB97M-V in C-PCM": -18.5}, "energy_without_thermal_terms_by_ωB97M-V_kJ_per_mol": -89.6, "centre": "Si2", "centre's_charge": 0.61, "centre's_neighbours": [{"atoms": "Si2–Si5", "group": "SiH₃, which leaves", "length_ang": 2.349, "bond_order": 0.95, "charge": 0.35}, {"atoms": "Si2–F1", "group": "F", "length_ang": 1.88, "bond_order": 0.34, "charge": -0.7, "hydrogen_bonds_accepted": 0, "angle_from_the_leaving_atom": 84}, {"atoms": "Si2–Si3", "group": "SiH₃", "length_ang": 2.351, "bond_order": 0.95, "charge": 0.35, "angle_from_the_leaving_atom": 122}, {"atoms": "Si2–Si4", "group": "SiH₃", "length_ang": 2.353, "bond_order": 0.94, "charge": 0.35, "angle_from_the_leaving_atom": 119}, {"atoms": "Si2–O13", "group": "OH", "length_ang": 1.837, "bond_order": 0.49, "charge": -0.87, "hydrogen_bonds_accepted": 2, "angle_from_the_leaving_atom": 93}]}, {"point": "saddle 2", "what": "Between the two ends of its descents, Si2–Si5 breaks and H41 moves from O14 to Si5.", "unstable_mode_per_cm": "52i", "that_mode_mostly_changes": ["Si2–Si5", "Si5–H41"], "free_energy_at_25_C_kJ_per_mol": {"ωB97M-V": 10.7, "PBE0-D3(BJ)": 21.0, "r²SCAN-D4": 20.7, "LC-ωPBE-D3(BJ)": 30.8, "ωB97M-V in C-PCM": 0.6}, "energy_without_thermal_terms_by_ωB97M-V_kJ_per_mol": -51.0, "centre": "Si2", "centre's_charge": 1.1, "centre's_neighbours": [{"atoms": "Si2–Si5", "group": "SiH₃, which leaves", "length_ang": 3.712, "bond_order": 0.07, "charge": -0.28}, {"atoms": "Si2–F1", "group": "F", "length_ang": 1.641, "bond_order": 0.61, "charge": -0.59, "hydrogen_bonds_accepted": 0, "angle_from_the_leaving_atom": 162}, {"atoms": "Si2–Si3", "group": "SiH₃", "length_ang": 2.357, "bond_order": 0.93, "charge": 0.33, "angle_from_the_leaving_atom": 74}, {"atoms": "Si2–Si4", "group": "SiH₃", "length_ang": 2.36, "bond_order": 0.93, "charge": 0.33, "angle_from_the_leaving_atom": 88}, {"atoms": "Si2–O14", "group": "OH", "length_ang": 1.666, "bond_order": 0.71, "charge": -0.88, "hydrogen_bonds_accepted": 2, "angle_from_the_leaving_atom": 62}], "other_changing_bonds": [{"atoms": "Si5–H41", "length_ang": 2.306, "bond_order": 0.17}]}, {"point": "the products' complex", "molecules": "Si₃H₆OF⁻ + C₄H₁₂N⁺ + SiH₄ + 3 H₂O", "free_energy_at_25_C_kJ_per_mol": {"ωB97M-V": -108.2, "PBE0-D3(BJ)": -85.6, "r²SCAN-D4": -98.3, "LC-ωPBE-D3(BJ)": -92.1, "ωB97M-V in C-PCM": -113.6}, "energy_without_thermal_terms_by_ωB97M-V_kJ_per_mol": -169.0, "centre": "Si2", "centre's_charge": 1.13, "centre's_neighbours": [{"atoms": "Si2–Si5", "group": "SiH₄, which leaves", "length_ang": 4.365, "bond_order": 0, "charge": 0.57}, {"atoms": "Si2–F1", "group": "F", "length_ang": 1.659, "bond_order": 0.55, "charge": -0.6, "hydrogen_bonds_accepted": 0}, {"atoms": "Si2–Si3", "group": "SiH₃", "length_ang": 2.369, "bond_order": 0.9, "charge": 0.27}, {"atoms": "Si2–Si4", "group": "SiH₃", "length_ang": 2.367, "bond_order": 0.9, "charge": 0.29}, {"atoms": "Si2–O6", "group": "O", "length_ang": 1.59, "bond_order": 1.0, "charge": -1.06, "hydrogen_bonds_accepted": 2}]}], "barrier": {"at_25_C_kJ_per_mol": {"ωB97M-V": 25.6, "PBE0-D3(BJ)": 25.7, "r²SCAN-D4": 24.2, "LC-ωPBE-D3(BJ)": 40.8, "ωB97M-V in C-PCM": 19.1}, "range_over_the_methods_kJ_per_mol": 21.7, "that_range_as_percent_of_ωB97M-V's_barrier": 85, "by_ωB97M-V_it_runs": "from intermediate 1 to saddle 2", "its_parts_by_ωB97M-V_kJ_per_mol": {"energy_in_a_vacuum": -46.4, "the_continuum": 85.1, "zero_point_energy": -10.7, "thermal_enthalpy": 1.6, "minus_T_times_entropy": -3.9}, "the_same_rise_by_the_structures'_B3LYP-D4_kJ_per_mol": 29.0}, "rates": [{"celsius": 25, "barrier_by_ωB97M-V_kJ_per_mol": 25.6, "log10_of_the_rate_per_second_with_1_mol_per_L_of_etchant_with_its_parts_together": {"ωB97M-V": 8.3, "PBE0-D3(BJ)": 8.3, "r²SCAN-D4": 8.5, "LC-ωPBE-D3(BJ)": 5.6, "ωB97M-V in C-PCM": 9.5}}, {"celsius": 80, "barrier_by_ωB97M-V_kJ_per_mol": 25.3, "log10_of_the_rate_per_second_with_1_mol_per_L_of_etchant_with_its_parts_together": {"ωB97M-V": 9.1, "PBE0-D3(BJ)": 8.3, "r²SCAN-D4": 8.3, "LC-ωPBE-D3(BJ)": 6.8, "ωB97M-V in C-PCM": 9.1}}], "net_reaction": {"about": "That bond's reaction with the neutral reagent, between separate molecules in the continuum with no explicit water, each at 1 mol/L but for water, which is pure. Against eight measured equilibria, ωB97M-V's net reactions are 28 kJ/mol (109%) too favourable for the four in which HF replaces a borate's OH, and 6 (47%) off on average for the rest.", "smiles": "F[Si]([SiH3])([SiH3])[SiH3] + O >> O[Si](F)([SiH3])[SiH3] + [SiH4]", "free_energy_at_25_C_kJ_per_mol": {"ωB97M-V": -101.8, "PBE0-D3(BJ)": -79.6, "r²SCAN-D4": -94.0, "LC-ωPBE-D3(BJ)": -87.3, "CCSD(T)": -95.5, "ωB97M-V in C-PCM": -106.1}, "energy_without_thermal_terms_by_ωB97M-V_kJ_per_mol": -86.4}, "other_saddles_or_held_points": {"about": "These are the structures' own B3LYP-D4 energies, with no thermal terms, above the reactants' complex. None is on the paths above.", "list": [{"between": ["the products' complex", "an intermediate with the bond broken and a new group on the centre"], "is_a_saddle": true, "energy_kJ_per_mol": -5.0, "changing_bonds_ang": ["Si–H 1.95", "O–H 1.14"]}]}, "starts_in_the_search": 8626, "doubts": ["Some of these results are doubtful; see the notes after them."], "series": ["Si–SiH₃, with F or SiH₃ on the centre, in which what changes is the number of SiH₃ groups on the centre", "MF with three M′H₃ groups, one of which leaves, in which what changes is the elements M and M′", "Si(SiH₃)₂F–SiH₃ with each etchant"], "structures_ang": {"the separate cluster": ["F -0.665 1.652 -1.387", "Si -0.177 0.442 -0.370", "Si -0.262 -1.583 -1.567", "Si 2.020 0.928 0.317", "Si -1.659 0.408 1.457", "H 0.639 -1.534 -2.748", "H 0.185 -2.668 -0.656", "H -1.647 -1.870 -2.024", "H 2.937 0.975 -0.852", "H 2.462 -0.149 1.241", "H 2.073 2.232 1.028", "H -1.228 -0.676 2.378", "H -1.630 1.705 2.182", "H -3.047 0.138 1.001"], "the reactants' complex": ["F 0.394 3.478 -3.838", "Si -0.212 2.389 -2.699", "Si -1.072 0.650 -4.016", "Si 1.686 1.853 -1.435", "Si -1.826 3.681 -1.582", "O -2.059 1.159 1.253", "C 0.611 -2.465 -0.041", "N 1.254 -2.223 1.291", "C 2.740 -2.375 1.161", "C 0.934 -0.834 1.756", "C 0.733 -3.216 2.285", "O -0.151 2.368 2.575", "O -2.848 -1.241 1.982", "O -1.120 0.726 -1.048", "H -2.550 0.556 -3.885", "H -0.482 -0.659 -3.628", "H -0.763 0.872 -5.458", "H 1.957 0.392 -1.463", "H 2.896 2.547 -1.963", "H 1.518 2.265 -0.017", "H -2.029 4.969 -2.303", "H -3.136 2.983 -1.513", "H -1.394 4.003 -0.196", "H -2.827 1.740 1.155", "H 0.846 -3.487 -0.362", "H 1.012 -1.738 -0.757", "H -0.472 -2.338 0.068", "H 3.195 -2.195 2.143", "H 3.101 -1.641 0.432", "H 2.958 -3.394 0.820", "H -0.153 -0.733 1.833", "H 1.404 -0.677 2.734", "H 1.330 -0.122 1.025", "H -0.353 -3.088 2.368", "H 0.974 -4.224 1.930", "H 1.214 -3.025 3.252", "H -0.896 1.915 2.058", "H 0.550 2.507 1.921", "H -2.546 -0.316 1.700", "H -2.233 -1.845 1.541", "H -1.506 0.918 -0.091", "H -0.681 -0.133 -0.987"], "saddle 1": ["F 0.346 3.392 -3.753", "Si -0.261 2.286 -2.595", "Si -1.088 0.604 -3.999", "Si 1.706 1.840 -1.406", "Si -1.849 3.669 -1.555", "O -2.008 1.163 1.176", "C 0.611 -2.428 -0.052", "N 1.247 -2.211 1.288", "C 2.733 -2.364 1.164", "C 0.926 -0.830 1.777", "C 0.717 -3.221 2.261", "O -0.129 2.390 2.567", "O -2.820 -1.240 1.957", "O -1.099 0.773 -1.068", "H -2.570 0.514 -3.902", "H -0.527 -0.723 -3.627", "H -0.750 0.847 -5.431", "H 2.012 0.385 -1.408", "H 2.886 2.549 -1.979", "H 1.577 2.268 0.013", "H -2.039 4.922 -2.338", "H -3.172 3.001 -1.438", "H -1.413 4.060 -0.187", "H -2.787 1.730 1.083", "H 0.841 -3.446 -0.388", "H 1.022 -1.692 -0.754", "H -0.472 -2.294 0.050", "H 3.182 -2.206 2.152", "H 3.100 -1.616 0.452", "H 2.950 -3.376 0.802", "H -0.161 -0.732 1.855", "H 1.395 -0.691 2.757", "H 1.322 -0.106 1.058", "H -0.369 -3.093 2.339", "H 0.960 -4.224 1.889", "H 1.193 -3.048 3.233", "H -0.853 1.936 2.032", "H 0.588 2.531 1.931", "H -2.509 -0.330 1.658", "H -2.260 -1.862 1.471", "H -1.508 0.965 -0.053", "H -0.671 -0.094 -1.033"], "intermediate 1": ["F 3.783 0.791 0.395", "Si 2.476 -0.501 0.788", "Si 2.378 -0.817 -1.539", "Si 4.211 -1.589 1.948", "Si 1.370 1.286 1.837", "O -1.905 -1.218 3.857", "C -1.522 -0.134 -2.542", "N -1.938 1.261 -2.185", "C -0.941 1.852 -1.236", "C -3.289 1.229 -1.535", "C -2.001 2.096 -3.428", "O -1.516 -1.462 1.154", "O 1.162 -1.704 1.235", "O 0.868 -1.834 3.984", "H 1.404 -1.856 -1.986", "H 2.019 0.441 -2.253", "H 3.711 -1.229 -2.070", "H 3.847 -2.930 2.496", "H 5.408 -1.795 1.081", "H 4.676 -0.772 3.108", "H 2.150 1.745 3.023", "H 1.274 2.461 0.924", "H -0.012 1.005 2.317", "H -2.481 -1.944 4.140", "H -0.544 -0.089 -3.034", "H -2.272 -0.558 -3.220", "H -1.458 -0.726 -1.623", "H -1.254 2.874 -0.991", "H 0.042 1.856 -1.719", "H -0.916 1.235 -0.331", "H -4.006 0.799 -2.244", "H -3.575 2.256 -1.275", "H -3.227 0.611 -0.632", "H -1.004 2.113 -3.885", "H -2.312 3.110 -3.150", "H -2.729 1.646 -4.113", "H -1.758 -0.647 0.689", "H -1.849 -1.305 2.872", "H -0.521 -1.496 1.124", "H 1.333 -2.608 0.929", "H -0.087 -1.630 4.080", "H 1.002 -1.824 3.007"], "saddle 2": ["F 3.910 -1.265 0.490", "Si 3.186 -0.032 -0.314", "Si 3.722 1.972 0.806", "Si 3.902 -0.187 -2.557", "Si 0.664 2.452 -1.433", "O 0.742 -1.766 2.239", "C -1.999 -0.651 -0.189", "N -2.690 0.339 0.701", "C -3.693 -0.374 1.556", "C -1.677 1.014 1.577", "C -3.387 1.365 -0.139", "O -0.423 -3.935 0.842", "O 0.476 -2.650 -1.417", "O 1.574 -0.422 -0.145", "H 2.728 2.250 1.874", "H 5.069 1.860 1.433", "H 3.750 3.106 -0.152", "H 5.307 -0.674 -2.616", "H 3.035 -1.139 -3.300", "H 3.833 1.144 -3.211", "H 0.396 3.637 -0.512", "H 1.552 3.167 -2.441", "H -0.637 2.513 -2.224", "H 0.296 -2.544 1.839", "H -2.753 -1.140 -0.817", "H -1.272 -0.114 -0.807", "H -1.489 -1.388 0.441", "H -4.188 0.363 2.200", "H -3.166 -1.120 2.162", "H -4.425 -0.861 0.901", "H -2.195 1.743 2.210", "H -1.185 0.250 2.190", "H -0.940 1.513 0.936", "H -4.124 0.855 -0.771", "H -3.884 2.081 0.526", "H -2.640 1.874 -0.760", "H -1.391 -3.893 0.829", "H 1.007 -1.233 1.463", "H 0.894 -1.857 -1.010", "H 1.193 -3.096 -1.892", "H 1.061 0.386 -0.489", "H -0.140 -3.542 -0.021"], "the products' complex": ["F 0.340 0.586 1.836", "Si 0.664 -1.007 2.164", "Si 2.815 -1.405 1.256", "Si 0.694 -1.068 4.530", "Si 2.423 2.868 1.194", "O -0.445 -1.949 1.524", "C -1.463 1.621 -0.834", "N -0.733 1.166 -2.063", "C -1.709 0.573 -3.033", "C -0.042 2.335 -2.697", "C 0.284 0.132 -1.684", "O -0.115 -3.388 -0.650", "O -2.946 -1.263 1.081", "O -2.773 -2.715 -1.325", "H 3.854 -0.510 1.835", "H 3.225 -2.808 1.552", "H 2.837 -1.236 -0.224", "H 1.676 -0.105 5.104", "H 1.066 -2.426 5.016", "H -0.645 -0.739 5.098", "H 2.650 2.378 2.573", "H 1.055 3.424 1.065", "H 3.406 3.943 0.898", "H 2.615 1.767 0.222", "H -0.734 2.046 -0.135", "H -1.959 0.755 -0.384", "H -2.200 2.377 -1.130", "H -1.161 0.255 -3.928", "H -2.452 1.337 -3.291", "H -2.193 -0.288 -2.556", "H 0.492 1.982 -3.587", "H 0.662 2.758 -1.971", "H -0.799 3.078 -2.974", "H 0.788 -0.212 -2.595", "H 1.005 0.590 -0.999", "H -0.230 -0.701 -1.193", "H -0.188 -2.825 0.183", "H 0.515 -2.918 -1.216", "H -1.998 -1.508 1.313", "H -3.492 -1.714 1.742", "H -1.839 -2.998 -1.204", "H -2.949 -2.191 -0.512"]}, "notes_on_the_results": {"doubts": ["For saddle 1: a further imaginary mode of 140i cm⁻¹ remained, though it was pushed along that mode and relaxed again."]}, "run_times": ["search by a learned potential (OrbMol-v2) plus a model of solvation (42 atoms): 1,321 s on 32 vCPUs (AMD EPYC).", "convergence of saddles, with the descents to their ends, by B3LYP-D4 in C-PCM water, in PySCF, 10 runs (42 atoms): 100 to 6,812 s each on 16 vCPUs (AMD EPYC, Intel Xeon).", "relaxation of the lowest candidates by B3LYP-D4 in C-PCM water, in PySCF, 5 runs (42 atoms): 361 to 1,434 s each on 16 vCPUs (AMD EPYC, Intel Xeon).", "vibrations by B3LYP-D4 in C-PCM water, in PySCF, 10 runs (42 atoms): 942 to 1,904 s each on 32 vCPUs (AMD EPYC, Intel Xeon).", "search by a learned potential (OrbMol-v2) plus a model of solvation, 3 runs (12 to 28 atoms): 19 to 2,044 s each on 16 vCPUs (AMD EPYC, Intel Xeon).", "relaxation of the lowest candidates by B3LYP-D4 in C-PCM water, in PySCF, 4 runs (3 to 14 atoms): 15 to 141 s each on 4 vCPUs (AMD EPYC).", "vibrations by B3LYP-D4 in C-PCM water, in PySCF, 2 runs (14 to 28 atoms): 146 to 659 s each on 16 vCPUs (AMD EPYC).", "relaxation of the lowest candidates by B3LYP-D4 in C-PCM water, in PySCF (28 atoms): 419 s on 8 vCPUs (AMD EPYC).", "search by a learned potential (OrbMol-v2) plus a model of solvation, 2 runs (3 to 5 atoms): 10 to 16 s each on 4 vCPUs (AMD EPYC).", "vibrations by B3LYP-D4 in C-PCM water, in PySCF, 3 runs (3 to 12 atoms): 7 to 212 s each on 4 vCPUs (AMD EPYC).", "def2-TZVPD single points in PySCF, in four functionals in SMD water, and in ωB97M-V also in C-PCM and a vacuum, 5 runs (42 atoms): 2,042 to 2,148 s each on 8 vCPUs (AMD EPYC, Intel Xeon).", "def2-TZVPD single points in PySCF, in four functionals in SMD water, and in ωB97M-V also in C-PCM and a vacuum, 5 runs (3 to 28 atoms): 18 to 758 s each on 4 vCPUs (AMD EPYC)."]}